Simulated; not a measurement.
{"formula": "ZnAl3", "space_group": "R-3m", "property": "phonon-limited electrical resistivity", "method": {"name": "Harmonic phonons and their coupling to the electrons by linear response in r²SCAN, without spin–orbit coupling, and then the Boltzmann equation, whose result our own script scales to the converged plasma energy", "program": "dft", "known_error": "In our tests it gave 0.35 to 1.6 times the measured resistivities of 37 compounds, and typically 0.85 times."}, "notes": ["The mesh of phonons stands for a supercell 12 Å wide. The electrons' smearing of 0.4 eV, with which the phonons were calculated, can hide a weak charge-density wave. For the sums over the Fermi surface, the phonons and their coupling were interpolated onto a much denser mesh.", "The resistivity that is given without an axis is the inverse of the conductivity's mean over directions, the mean free path is a mean too, and the plasma energy a root mean square.", "The wire is a square one along the best of three directions at right angles, whose walls scatter every electron diffusely. Wires in other directions may differ: in our two tests on cubic metals, they gave up to 7% more in NiAl, and about twice as much in ReO₃.", "In our tests on 20 superconductors, λ in r²SCAN was typically 1.5 times the value inferred from experiment."], "caution": "Some of these results are doubtful; see the notes after them.", "structure": {"cell": {"a": 2.808, "c": 27.419}, "sites": [["Zn", "3a", 0, 0, 0], ["Al", "3b", 0, 0, 0.5], ["Al", "6c", 0, 0, 0.2515]], "relaxed_in": "r²SCAN", "starting_structure": "a calculated one from the Alexandria database"}, "values": {"resistivity_300K_microohm_cm": 3.8, "resistivity_by_axis_300K_microohm_cm": {"a": 3.7, "c": 3.9}, "resistivity_rise_300K_percent_per_K": 0.38, "resistivity_77K_microohm_cm": 0.47, "resistivity_of_8nm_wire_along_best_of_three_axes_300K_microohm_cm": 10, "current_weighted_mean_free_path_300K_nm": 18, "drude_lifetime_300K_fs": 11, "electronic_thermal_conductivity_by_wiedemann_franz_300K_W_per_m_K": 190, "plasma_energy_eV": 10.7, "plasma_energy_by_axis_eV": {"a": 11, "c": 11}, "root_mean_square_fermi_speed_1e6_m_per_s": 1.43, "states_of_both_spins_at_fermi_level_per_eV_per_atom": 0.34, "electron_phonon_coupling_lambda": 0.44, "transport_electron_phonon_coupling": 0.39, "phonon_energy_below_which_half_of_the_transport_coupling_lies_meV": 24, "phonon_energy_below_which_half_of_the_resistivity_at_77K_lies_meV": 14}, "ground_state": {"method": "r²SCAN", "program": "dft", "energy_above_hull_meV_per_atom": 19, "magnetic_order": "none"}, "notes_on_the_results": {"notes": ["In μΩ cm, the resistivity is 1207 times the transport coupling, λ_tr, over the square of the plasma energy in eV, times 0.92 for how fully 300 K excites the phonons, and times 0.98 for the rest: the current favours the states that scatter least, and the bands change within kT of the Fermi level. The rise with temperature and the value at 77 K are by Ziman's formula, which at 77 K lay 10 to 80% above the full Boltzmann equation in our tests.", "The mean free path isn't scaled to the converged plasma energy, and its convergence with the mesh for the Fermi surface wasn't checked. With an eighth of the points on the mesh for the Fermi surface, the resistivity comes out within 1%, and the wire's differs by under 1%. The full mesh's density of states is within 3% of the converged one. The phonons' own mesh wasn't refined. The phonons were calculated directly at none of the wavevectors that would double the primitive cell, so an instability there could be missed."]}, "run_times": {"this_property": ["r²SCAN single point (4 atoms, 128 k-points): 4 s on 4 vCPUs (Intel Xeon).", "r²SCAN relaxation (4 atoms, 675 k-points, 7 steps): 10 s on 4 vCPUs (Intel Xeon).", "r²SCAN relaxation (4 atoms, 3,456 k-points, 4 steps): 5 s on 16 vCPUs (Intel Xeon).", "r²SCAN DFPT electron–phonon coupling with its ground state, Boltzmann resistivity and Eliashberg equations (4 atoms, 675 k-points, 25-point q-mesh, 12,800-point fine k- and q-mesh): 53 min on 16 vCPUs (Intel Xeon).", "Together these used 14 vCPU-hours."]}}